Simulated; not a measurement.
{"step": "Ru(CH3C(CH2)CH3)Cl3* → RuCl3* + CH3C(CH2)CH3*", "face": "RuAl(100)", "about": "Part of a network of reactions for the thermal atomic layer deposition of RuAl on itself. The slab was cut from the crystal at rev-vdW-DF2's lattice (a = 2.993 Å), and is 8.8 Å thick, with its lowest 57% of atoms held and Al outermost. In rev-vdW-DF2 it had the lowest surface energy of 8 endings of 5 low-index faces that aren't polar, each in its smallest cell, at chemical potentials midway between those of the film's equilibria with its two neighbouring solids. In rev-vdW-DF2's tests of this slab with Cl, CO and an adatom, a finer k-mesh than the energies' moved an energy of adsorption by up to 0.02 eV (0.9%), a wider cell (where the site was the same) by 0.02 eV (0.9%), and more held layers by 0.02 eV (1.2%), where the percentages are of those energies' mean size.", "method": "Plane-wave PAW DFT in our DFT code. rev-vdW-DF2 made the structures and vibrations, from starts that learned potentials proposed, and r²SCAN+rVV10, optB88-vdW and RPBE are single points on those structures. optB88-vdW is close kin to rev-vdW-DF2, so their agreement shows little, and RPBE has no dispersion, so it binds large fragments too weakly. A star marks what is adsorbed. Each fragment is alone in its cell on a clean face, where a film that grows is crowded and rough. Energies are electronic, with no zero-point energy unless they say so. The slab is Al48Ru36, with its lowest 48 atoms held, in a cell of 1.07 nm² by 30 Å, with a dipole correction. Its k-mesh is 2×2 shifted for structures and 3×3 for energies, which are extrapolated from a Gaussian smearing of 0.2 eV. Each energy had a search for lower electronic states. rev-vdW-DF2's also tested for a magnet, and the other methods have spin only where it found one. Wavenumbers are with the slab held still, so by the reduced mass the stretch of a bond to one of its atoms is too low, by up to about half where that atom is much the lighter. Reactants and products are each at their lowest found, and apart, from runs that aren't among those timed here. Atoms count as bonded within 1.22 times the sum of their covalent radii plus 0.1 Å, and hollows of different stacking aren't told apart.", "search": "The learned potential PET-MAD began 32 scans, and refined the lowest, which it also tried at 24 other places. Another learned potential climbed from 32 copies of the lowest tops. DFT tried 3 of the lowest paths, and a lower one may exist. Moves between sites and conformers are taken to be faster than the step. One calculator jumped between all these structures, which is the likely cause of any warning on its trajectory's energy.", "known_errors": ["Against 15 barriers of small molecules on Ru, Rh, Ir and NiAl, derived from measurements (three are those of functionals that match molecular beams, one of them RPBE), the mean absolute error was 0.41 eV (46% of the mean size) in rev-vdW-DF2, 0.50 (55%) in r²SCAN+rVV10, 0.35 (39%) in optB88-vdW and 0.16 (18%) in RPBE. On average rev-vdW-DF2 put the 7 from the gas 0.56 eV (77%) too low, the 5 splittings on the surface 0.29 eV (31%) too low and the 3 recombinations 0.28 eV (22%) too high. In rev-vdW-DF2, 29 differences between them of over 0.2 eV (0.87 on average) were 58% off, and 86% had the right sign. So rev-vdW-DF2 missed our pass mark (0.2 eV and 25%, with differences under 50% off and 85% right in sign). RPBE met it. Trends between faces are barely tested. No measured case had a halogen, a precursor or a large ligand, or was on Mo or a silicide.", "In all 26 whole reactions that were checked against tabulated enthalpies (of metal halides, carbonyls and RuO₄), all four methods put the way from the gaseous precursor to the film too far uphill, by a mean 1.6 to 1.9 eV a molecule (47% to 57% of the mean size). Their spread doesn't show this error, and how it's shared among the steps is unknown.", "A random 162 steps were searched again on PET-MAD alone, about three times as hard and from another seed. In rev-vdW-DF2 its top was over 0.1 eV lower (about 14% of a typical barrier) in 24, and that much higher in 11. Only 10 of the lower ones were converged saddles that lead to the products, and those were at most 0.5 eV lower.", "As a test of the program alone, VASP made r²SCAN+rVV10 single points on the same structures for 1099 steps of smaller fragments without spin. Its barriers differed from our DFT code's by a mean 0.004 eV (0.6% of their mean size), and by at most 0.03."], "outcome": "On the lowest proposed path DFT couldn't converge this step's saddle, so the barrier is only an estimate, which may be too high or too low. The top is no stationary point: DFT relaxed it with its reacting coordinates held where PET-MAD's path was highest, and with springs on any other bond within the adsorbate that was about to part. ", "reaction_energy_eV": {"rev-vdW-DF2": 0.76, "r²SCAN+rVV10": 1.1, "optB88-vdW": 0.68, "RPBE": 0.48, "range": "0.62 eV, 82% of their mean size (0.42 eV without RPBE)", "signs": "agree"}, "in_rev-vdW-DF2": {"apart": {"Ru(CH3C(CH2)CH3)Cl3*": "Ru to 4 Al; Cl to 1 Al (×3)", "RuCl3*": "Ru to 4 Al and 1 Ru; Cl to 1 Al (×3)", "CH3C(CH2)CH3*": "C to 1 Al (×2)"}, "at_the_top": {"bonds_to_the_slab_Å": {"Ru1–Al(s)": [2.49, 2.59, 2.66, 2.68], "Ru1–Ru(s)": [3.06], "Cl14–Al(s)": [2.3], "Cl15–Al(s)": [2.28], "Cl16–Al(s)": [2.28]}, "own_bonds_Å": {"C2–C5": 1.34, "C5–C6": 1.5, "C5–C10": 1.5, "Ru1–Cl14": 2.7, "Ru1–Cl15": 2.4, "Ru1–Cl16": 2.4}, "bader_charge_e": -2.95, "bader_charges_e": {"Ru1": -0.7, "C2": -0.09, "C5": -0.01, "C6": 0.01, "C10": 0.02, "Cl14": -0.78, "Cl15": -0.73, "Cl16": -0.73}, "work_function_eV": {"clean": 3.36, "with_it": 4.32}, "d_band_centre_of_the_bonded_atoms_when_clean_eV": -1.24, "largest_move_of_a_slab_atom_Å": 0.29, "wavenumbers_cm-1": "39i 24 34 42 48 63 79 82 91 97 104 132 166 172 203 210 214 232 268 290 375 423 427 678 804 846 931 964 976 1049 1059 1262 1353 1357 1385 1414 1431 1432 1449 1645 2918 2922 2960 2967 3004 3020 3035 3103"}}, "doubts": ["Some of these results are doubtful; see the notes after them."], "notes_on_the_results": {"doubts": ["RuCl3* is 0.34 eV higher in rev-vdW-DF2 in the lowest pose found with no bond past the usual limit."]}, "run_times": ["a search for a fragment's poses with the learned potential PET-MAD (100 atoms): 627 s on 16 vCPUs (AMD EPYC).", "a search for a step's saddles with the learned potential PET-MAD (100 atoms): 2,384 s on 16 vCPUs (Intel Xeon).", "rev-vdW-DF2 search for a saddle and its ends in our DFT code, with the learned potential PET-MAD choosing the steps, 2 runs (100 atoms): 195 to 1,614 s each on 16 vCPUs (AMD EPYC).", "rev-vdW-DF2 relaxation of a slab in our DFT code (84 atoms): 28 s on 16 vCPUs (AMD EPYC).", "rev-vdW-DF2 single point on a slab in our DFT code, with a search for lower electronic states, 3 runs (84 to 100 atoms): 17 to 414 s each on 16 vCPUs (AMD EPYC, Intel Xeon).", "r²SCAN+rVV10 single point on a slab in our DFT code, with a search for lower electronic states, 2 runs (84 to 100 atoms): 123 to 130 s each on 16 vCPUs (AMD EPYC).", "optB88-vdW single point on a slab in our DFT code, with a search for lower electronic states, 2 runs (84 to 100 atoms): 52 to 83 s each on 16 vCPUs (AMD EPYC, Intel Xeon).", "RPBE single point on a slab in our DFT code, with a search for lower electronic states, 2 runs (84 to 100 atoms): 26 to 117 s each on 16 vCPUs (AMD EPYC, Intel Xeon).", "searches for saddles and their ends with a learned potential, and not DFT (100 atoms): 43 s on one shared H100.", "rev-vdW-DF2 force constants of an adsorbate by finite differences in our DFT code, 3 runs (100 atoms): 424 to 763 s each on 16 vCPUs (AMD EPYC, Intel Xeon)."]}